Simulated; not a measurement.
{"formula": "NiZnBi", "space_group": "P2_1/m", "property": "optical response and colour of a metal", "method": {"name": "r²SCAN", "program": "dft", "known_error": "In our tests on 21 metals, its reflectance near 633 nm missed the measured one by 4 percentage points in the median, but by 19 to 28 in copper, TiN and AuAl₂, and in an earlier test by 38 in VN."}, "notes": ["The spectrum is that of independent particles, without local fields or spin–orbit coupling. The free electrons' damping isn't calculated, but taken as 0.1 eV. The transitions between bands are smeared by 0.1 eV, and their lifetimes, which would smooth peaks and dips, are left out.", "A reflectance is a flat surface's at normal incidence, and the colour is that of its mirror reflection in daylight. They and ε are means over polarisations. The film is free-standing and has that mean ε, and the sunlight is AM1.5G. The sphere is far smaller than the wavelength, and a value for a range is a mean over photon energy. The dip is the lowest clear local minimum from 390 to 750 nm, and its place is only rough.", "The lowest plasmon is taken as the first energy at which ε₁ rises through zero with an ε₂ under 2, or under 5 if that zero is sharp. The strongest peak of energy loss can lie far higher. Over 8 eV ε₁ often grazes zero, so the plasmon can be many eV wide, and another zero could have counted. Its energy hasn't been tested against measurement."], "values": {"unscreened_plasma_energy_of_free_electrons_eV": 4.72, "least_unscreened_plasma_energy_over_polarisations_eV": 3.82, "polarisation_of_plasmon_and_onset": "in the direction in which the crystal conducts best", "lowest_plasmon_eV": 14.53, "interband_onset_eV": null, "reflectance_percent": {"450 nm": 51, "550 nm": 59, "633 nm": 64, "650 nm": 65}, "permittivity_at_633_nm": {"ε1": -9.1, "ε2": 23}, "dip_in_reflectance": {"wavelength_nm": 440, "reflectance_percent": 51}, "interband_ε2": {"0.5 eV": 59, "0.75 eV": 54, "1 eV": 47, "1.25 eV": 39, "1.5 eV": 38, "2 eV": 22, "3 eV": 18, "5 eV": 7.7}, "plasmonic_quality_−ε1/ε2_at_633_nm": 0.39, "colour_CIELAB": {"L*": 81, "a*": 2, "b*": 7, "C*": 7}, "sunlight_absorbed_by_an_opaque_piece_percent": 37, "daylight_through_a_10_nm_film_percent": 23, "width_of_hyperbolic_range_eV": 0.0, "absorption_of_a_small_sphere_in_water_um2_per_um3": {"400 to 700 nm": 14, "700 to 1350 nm": 3.8}, "mean_interband_ε2_from_800_to_2500_nm": 47}, "structure": {"cell": {"a": 5.028, "b": 4.174, "c": 5.397, "beta": 106.76}, "sites": [["Ni", "2e", 0.0926, 0.25, 0.3831], ["Zn", "2e", 0.6337, 0.25, 0.4869], ["Bi", "2e", 0.2085, 0.25, 0.9026]], "relaxed_in": "r²SCAN", "starting_structure": "a calculated one from the Alexandria database"}, "ground_state": {"method": "r²SCAN", "program": "dft", "energy_above_hull_meV_per_atom": 134, "magnetic_order": "none"}, "notes_on_the_results": {"notes": ["The free electrons' plasma energy is 4.72 eV (5.2 along b, 5.0 nearly perpendicular to the ab plane and 3.8 at 6° from a). The plasmon is given for light polarised in the direction in which the crystal conducts best. That polarisation's ε₁ first rises through zero at 1.21 eV, but with an ε₂ of 32 that is too damped to count as a plasmon. The lowest zero that is sharp, or has little loss, is the plasmon at 14.53 eV.", "Up to 8 eV, the mean ε₂ of the transitions between bands has a local peak of 60 at 0.5 eV. For light polarised in the direction in which the crystal conducts best, the ε₂ of the transitions between bands is already over 1 at 0.3 eV, the lowest energy that is looked at, so no onset is given. A clear window, in which it stays under 1 just above the plasmon, is looked for only where the plasmon lies under 5 eV.", "At 633 nm, by axis, ε is −16 + 25i nearly perpendicular to the ab plane, −7.7 + 22i along b and −3.7 + 23i at 7° from a. Depending on the polarisation, the reflectance runs from 59 to 71%, a contrast of 12 points.", "The absorption of a small sphere of it in water has no strong, clear peak between 0.5 and 5 eV, but rises to 64 μm² per μm³ by 5 eV. The sphere's plasmon needs ε₁ near −3.5 and a small ε₂.", "From 2.31 eV to 3.29 eV, ε₁ is negative for one polarisation and positive for another, and that is the widest of several such stretches. But to count as hyperbolic it has to be larger in size than ε₂ in both, and no such range is 0.05 eV wide. Within that stretch it comes nearest at 2.56 eV, where ε is −4.7 + 15i nearly perpendicular to the ab plane and 2.4 + 19i at 5° from a."]}, "run_times": {"this_property": ["r²SCAN single point with independent-particle optics (6 atoms, 560 k-points, 280-point k-mesh for the optics, 89 bands, k·p interpolation between the k-points): 49 s on 4 vCPUs (AMD EPYC)."]}}